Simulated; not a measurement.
{"formula": "In2USnSe4", "space_group": "P2/m", "property": "refractive index and optical absorption", "method": {"name": "r²SCAN+rVV10 by independent particles, moved to HSE06's gap, without excitons, local fields, phonons or spin–orbit coupling", "program": "dft", "known_error": "We have no test on magnets, and in our tests on 54 other crystals with direct gaps over 1.2 eV, it missed the refractive index measured below the gap by 3% on average."}, "notes": ["Spin–orbit coupling, which is left out, splits a partly filled f shell, and may change the gap and this spectrum markedly.", "The onsets share the error of HSE06's gap. We have no test on such magnets, and in our tests on four magnetic dioxides of actinides HSE06 missed the measured gap by 0.3 eV on average.", "The remaining notes are on the crystal's structure and ground state.", "A partly filled 5f shell has several states in r²SCAN, and a calculation can end in one that is up to 0.1 eV per atom above the lowest, with another gap and another ranking of the magnetic orders. In our tests, r²SCAN's volumes for metals with moments on uranium ran from 4% too small to 7% too large.", "r²SCAN puts the filled 5f levels of uranium too high and the empty ones too low, so the real gap may be much wider than r²SCAN's.", "The ground state's two gaps alone don't show whether spin–orbit coupling has inverted the bands.", "r²SCAN+rVV10 can choose the wrong magnetic order, or give one to a crystal that really has none."], "caution": "Some of these results are doubtful; see the notes after them.", "structure": {"cell": {"a": 7.347, "b": 4.227, "c": 7.812, "beta": 107.64}, "sites": [["In", "1a", 0, 0, 0], ["In", "1e", 0.5, 0.5, 0], ["U", "1f", 0, 0.5, 0.5], ["Sn", "1g", 0.5, 0, 0.5], ["Se", "2m", 0.2257, 0, 0.714], ["Se", "2n", 0.2415, 0.5, 0.2828]], "relaxed_in": "r²SCAN+rVV10", "starting_structure": "a calculated one from the Alexandria database"}, "values": {"refractive_index_at_long_wavelengths": 3.43, "electronic_permittivity": 11.7, "refractive_index_at_589_nm": 4.53, "refractive_index_at_589_nm_by_polarisation": {"at 42° from a": 4.05, "at 24° from c": 4.26, "along b": 5.23}, "birefringence_at_long_wavelengths": 0.034, "birefringence_at_589_nm": 1.177, "abbe_number": null, "onset_of_direct_absorption_at_1_per_μm_eV": 1.29, "onset_above_band_gap_eV": 0.65, "onset_of_direct_absorption_at_10_per_μm_eV": 2.03, "direct_absorption_at_589_nm_per_μm": 16, "efficiency_of_an_ideal_solar_cell_0.5_μm_thick_by_direct_absorption_percent": 11.8}, "ground_state": {"method": "r²SCAN+rVV10", "program": "dft", "energy_above_hull_meV_per_atom": 134, "magnetic_order": "antiferromagnetic"}, "notes_on_the_results": {"notes": ["Every transition is moved up by 0.62 eV, which makes the least direct gap 0.95 eV, as in HSE06. The band gap in HSE06 is 0.64 eV, and without phonons nothing is absorbed between the two.", "The transition across r²SCAN+rVV10's least direct gap is forbidden or nearly so: its Kane energy 2|p|²/m is under 0.01 eV. The first transition at that point whose mean Kane energy is 1 eV or more lies 1.20 eV higher.", "Direct absorption that is under 1 per μm, but can still matter in a thick piece, begins at the least direct gap of 0.95 eV.", "The polarisations' onsets lie close together: their spread, from where one reaches 1 per μm to where all do, is 0.02 eV.", "Up to 8 eV, the mean ε₂, smoothed by 0.1 eV, has a peak of 18 at 3.9 eV.", "Light of 589 nm lies above the direct gap, so the index there is the real part of a complex one, which we haven't tested and which can change fast with the wavelength. The mean index doesn't rise from 656 nm to 486, where it is 4.04 and 4.01, so it has no Abbe number.", "Sunlight (AM1.5G) offers 61.2 mA/cm² above the band gap of 0.64 eV, of which a film 500 nm thick on a mirror, with no reflection at its front, absorbs 36.7 by direct transitions. With only the radiative loss of a perfect absorber with that gap, a film's efficiency would be 11.8%. With so indirect a gap a real film also absorbs with a phonon's help, as silicon does, and could be far more efficient. That is as uncertain as the absorption near the edge.", "The shift exceeds the gap that it corrects, so the strength of the absorption near the edge is uncertain. Where that absorption is strong, the index is uncertain too, even at long wavelengths. In a magnet one shift for all transitions is crude, and those within an ion's own shell, which colour many such crystals, are missing. With uranium, spin–orbit coupling could lower the edge by anything from almost nothing to about 1.2 eV, and no value from this spectrum is corrected for that. If p, d or f levels of uranium form a band edge, spin–orbit coupling mixes them, which can brighten a weak or forbidden transition, though not one that parity forbids. r²SCAN+rVV10 misplaces the f levels of uranium, so the transitions from or to them are unreliable.", "The remaining notes are on the crystal's structure and ground state.", "The ground state's moments on uranium are the spins alone, without the orbital moments that spin–orbit coupling brings. The real moments on uranium, and their order, may be quite different, and in many such metals they vanish."]}, "run_times": {"this_property": ["HSE06 single point with band energies, with its SCF unconverged, 2 runs (16 atoms, 18 k-points, bands at 8 k-points, spin-polarised): 3.0 to 3.1 min each on 16 vCPUs (Intel Xeon).", "PBEsol+U single point, 2 runs (16 atoms, 6 k-points, spin-polarised): 42 s to 3.2 min each on 4 vCPUs.", "PBEsol+U search for the lowest filling of the orbitals (16 atoms, 6 k-points, spin-polarised, light settings): 17 min on 4 vCPUs (Intel Xeon).", "HSE06 single point with band energies, 2 runs (16 atoms, 18 k-points, spin-polarised): 86 min (bands at 8 k-points) and 94 min (bands at 14 k-points) on 16 vCPUs (Intel Xeon).", "r²SCAN+rVV10 single point with independent-particle optics, with its SCF unconverged (16 atoms, 216 k-points, 106 empty bands, spin-polarised): 15 min on 16 vCPUs (Intel Xeon).", "r²SCAN+rVV10 single point with independent-particle optics, 2 runs (16 atoms, 216 k-points, spin-polarised): 20 min (1 k-point for the optics, 45 empty bands) and 57 min (106 empty bands, k·p interpolation between the k-points) on 32 vCPUs (Intel Xeon).", "Together these used 96 vCPU-hours."]}}